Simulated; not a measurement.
{"formula": "Mg3CuAu12", "space_group": "P4/mmm", "property": "Mössbauer parameters", "of": {"nucleus": "197Au"}, "method": {"name": "r²SCAN", "program": "dft", "known_error": "Those of linear gold(I) were 11 to 38% too small, and those of square-planar gold(III) up to 1.9 mm/s off, most of all where the measured one is near zero."}, "notes": ["Spin–orbit coupling is left out, which can move the gradients at and beside Au. In our tests it moved some heavy elements' by next to nothing, and Bi's in Bi₂Se₃ by over half."], "caution": "Some of these results are doubtful; see the notes after them.", "structure": {"cell": {"a": 4.101, "c": 16.163}, "sites": [["Mg", "1a", 0, 0, 0], ["Mg", "2g", 0, 0, 0.2542], ["Cu", "1b", 0, 0, 0.5], ["Au", "1c", 0.5, 0.5, 0], ["Au", "1d", 0.5, 0.5, 0.5], ["Au", "2h", 0.5, 0.5, 0.2533], ["Au", "4i", 0, 0.5, 0.1268], ["Au", "4i", 0, 0.5, 0.3794]], "relaxed_in": "r²SCAN", "starting_structure": "a calculated one from the Alexandria database"}, "values": {"sites": {"Au1": {"isomer_shift_mm_per_s": null, "quadrupole_splitting_mm_per_s": -0.92, "Vzz_1e21_V_per_m2": -8.66, "asymmetry": 0, "Vzz_axis": "along c"}, "Au2": {"isomer_shift_mm_per_s": null, "quadrupole_splitting_mm_per_s": -0.39, "Vzz_1e21_V_per_m2": -3.67, "asymmetry": 0, "Vzz_axis": "along c"}, "Au3": {"isomer_shift_mm_per_s": null, "quadrupole_splitting_mm_per_s": -0.95, "Vzz_1e21_V_per_m2": -8.97, "asymmetry": 0, "Vzz_axis": "along c"}, "Au4": {"isomer_shift_mm_per_s": null, "quadrupole_splitting_mm_per_s": -0.91, "Vzz_1e21_V_per_m2": -8.58, "asymmetry": 0.04, "Vzz_axis": "at right angles to c"}, "Au5": {"isomer_shift_mm_per_s": null, "quadrupole_splitting_mm_per_s": -0.81, "Vzz_1e21_V_per_m2": -7.68, "asymmetry": 0.0, "Vzz_axis": "at right angles to c"}}}, "ground_state": {"method": "r²SCAN", "program": "dft", "energy_above_hull_meV_per_atom": 20, "magnetic_order": "none"}, "notes_on_the_results": {"notes": ["The parameters are for atoms at rest. Velocities are for the γ ray of 77.3 keV. The splitting has the sign of eQVzz, for the ground level's tabulated quadrupole moment Q of +547 mb (Stone, IAEA, INDC(NDS)-0833, 2021). A site's number counts its element's sites in the structure's order.", "At Au1 the isomer shift comes out as +1.13 mm/s.", "At Au2 the isomer shift comes out as +0.16 mm/s.", "At Au2, a coarser mesh of k-points changes the quadrupole splitting by 0.02 mm/s.", "At Au3 the isomer shift comes out as +1.04 mm/s.", "At Au4 the isomer shift comes out as +1.20 mm/s.", "At Au4, a coarser mesh of k-points changes the quadrupole splitting by 0.08 mm/s.", "At Au5 the isomer shift comes out as +0.71 mm/s.", "At Au5, a coarser mesh of k-points changes the quadrupole splitting by 0.12 mm/s.", "By Löwdin's projections in the DFT code, Au1's d orbitals hold 9.79 electrons, and dxy + dx²−y² − (dxz + dyz)/2 − dz² is +0.02, with z along the axis of Vzz; Au3's d orbitals hold 9.78 electrons, and dxy + dx²−y² − (dxz + dyz)/2 − dz² is +0.02, with z along the axis of Vzz; Au4's d orbitals hold 9.79 electrons, and dxy + dx²−y² − (dxz + dyz)/2 − dz² is +0.02, with z along the axis of Vzz. These counts move charge from anions to cations, so they compare only between sites with like neighbours, and to about 0.03 electron. A positive imbalance makes Vzz more positive, but uneven p orbitals, which aren't counted, often outweigh it.", "The isomer shift is against a source in Pt, from the density at the nucleus by a straight line that is fitted to the measured shifts of 12 sites. It misses those by nearly a fifth of their range, so the shift isn't given as a value."]}, "run_times": {"this_property": ["r²SCAN single point with electric field gradients (16 atoms, 676 k-points): 2.1 min on 4 vCPUs (Intel Xeon).", "r²SCAN single point with electric field gradients on a coarser k-mesh as a check (16 atoms, 324 k-points): 70 s on 4 vCPUs (Intel Xeon).", "r²SCAN single point (16 atoms, 768 k-points): 50 s on 16 vCPUs (Intel Xeon).", "Together these used 26 vCPU-minutes."]}}